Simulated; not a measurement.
{"formula": "LaPtSi", "space_group": "P2_13", "property": "relaxed structure and formation energy", "method": {"name": "r²SCAN", "program": "our DFT code", "known_error": "On alloys and other crystals with few anions or none in our tests, it missed measured formation enthalpies by 0.05 eV per atom and volumes by 1.5% on average. Its competing phases and elements may have used any of our builds. Put on one zero, their energies agreed within 0.13 meV per atom in nine of ten, but about one magnetic run in fifty ended in another state."}, "notes": ["A learned potential took the relaxation's first steps, and DFT finished it. No distortion of lower symmetry was looked for, except any that an order of spins or orbitals brings, so the crystal may be unstable against one.", "The values with spin–orbit coupling rest on a further run, with no atom moved. All the others leave it out. In our tests on six compounds, our DFT code and VASP differed by 0.01 eV per atom on average in the coupling's effect on the formation energy.", "The hull is built from a list of measured and predicted phases of these elements, in the same method. Most of those were relaxed by a learned potential and then loosely by DFT, which in a few left the potential's cell as it was.", "In our tests the cohesive energies of 22 transition metals missed by 0.4 eV per atom on average, and a compound carries its elements' errors in proportion.", "The states at the Fermi level are averaged over about 0.1 eV.", "The formation energy is relative to double hcp La, fcc Pt and diamond Si."], "structure": {"cell": {"a": 6.456}, "sites": [["La", "4a", 0.1073, 0.1073, 0.1073], ["Pt", "4a", 0.4166, 0.4166, 0.4166], ["Si", "4a", 0.8265, 0.8265, 0.8265]], "relaxed_in": "r²SCAN", "before_relaxation": {"source": "a calculated one from the Alexandria database", "space_group": "P2_13", "cell": {"a": 6.468}, "sites": [["La", "4a", 0.1039, 0.1039, 0.1039], ["Pt", "4a", 0.4183, 0.4183, 0.4183], ["Si", "4a", 0.8238, 0.8238, 0.8238]]}}, "values": {"formation_energy_eV_per_atom": -1.245, "energy_above_hull_meV_per_atom": 0, "cohesive_energy_eV_per_atom": 6.0, "band_gap_eV": 0.0, "states_at_fermi_level_per_eV_per_atom": 0.46, "unenhanced_sommerfeld_coefficient_mJ_per_K2_per_mol_of_atoms": 1.1, "density_g_per_cm3": 8.94, "volume_Å3_per_atom": 22.42, "magnetic_order": "none", "formation_energy_with_spin_orbit_eV_per_atom": -1.234, "band_gap_with_spin_orbit_eV": 0.0, "states_at_fermi_level_with_spin_orbit_per_eV_per_atom": 0.46, "dimensions_of_bonding": 3, "is_polar": false, "nearest_neighbours_Å": {"Pt–Si": 2.36, "La–Si": 3.14}, "neighbours": {"La": "4 Si (1 at 3.14 and 3 at 3.17 Å), 7 Pt (3 at 3.31, 1 at 3.46 and 3 at 3.60 Å) and 6 La at 3.97 Å [3 more Si at 3.94 Å]", "Pt": "3 Si at 2.36 Å and 4 La (3 at 3.31 and 1 at 3.46 Å)", "Si": "3 Pt at 2.36 Å and 4 La (1 at 3.14 and 3 at 3.17 Å)"}, "lowest_mixture_of_other_formulas": [{"formula": "La3Pt4Si4", "space_group": "Immm", "share_of_atoms": 0.458, "formation_energy_eV_per_atom": -1.2, "structure_is_by_analogy": true}, {"formula": "La3Pt2Si4", "space_group": "C2/m", "share_of_atoms": 0.375, "formation_energy_eV_per_atom": -1.132, "structure_is_from": "Alexandria"}, {"formula": "LaPt", "space_group": "Cmcm", "share_of_atoms": 0.167, "formation_energy_eV_per_atom": -1.273, "structure_is_from": "the Materials Project"}], "energy_above_that_mixture_meV_per_atom": -59}, "measured": ["Measured on LaPtSi (tI12, I41md): band gap 0 eV (a metal, no gap)."], "notes_on_the_results": {"notes": ["Another structure of this formula, one from the Materials Project in space group I4_1md, lies 4 meV per atom below the crystal, which counts as a tie, and has nearly the same volume.", "No lower state came from starting with parallel or opposed spins."]}, "run_times": {"relaxation_and_ground_state": ["The learned potential PET-MAD, first guess at the structure, which DFT may not use (12 atoms): 12 s on 4 vCPUs (AMD EPYC).", "Our DFT code, r²SCAN single point, 6 runs (12 atoms): from 10 s (128 k-points, light settings) to 25 s (128 k-points, spin-polarised, light settings) on 4 vCPUs (AMD EPYC), summing to 1.8 min.", "Our DFT code, r²SCAN single point, 5 runs (spin-polarised, light settings): from 15 s (12 atoms, 128 k-points) to 35 s (24 atoms, 64 k-points) on 16 vCPUs (AMD EPYC), summing to 2.2 min.", "Our DFT code, r²SCAN relaxation (12 atoms, 128 k-points, 5 steps): 26 s on 4 vCPUs (AMD EPYC).", "Our DFT code, r²SCAN single point with band energies (12 atoms, 250 k-points, bands at 60 k-points): 17 s on 16 vCPUs (AMD EPYC).", "Our DFT code, r²SCAN single point with density of states (12 atoms, 5×5×5 k-mesh, 10×10×10 k-mesh for the density of states): 11 s on 16 vCPUs (AMD EPYC).", "Our DFT code, r²SCAN+SOC single point with density of states (12 atoms, 5×5×5 k-mesh, 10×10×10 k-mesh for the density of states): 37 s on 16 vCPUs (AMD EPYC).", "Together these used 62 vCPU-minutes."]}}